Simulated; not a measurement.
{"formula": "NaYS2", "space_group": "R-3m", "property": "Seebeck coefficient against doping and temperature", "of": {"carriers": "electrons"}, "method": {"name": "Boltzmann equation at a constant relaxation time, on HSE06's bands with spin–orbit coupling, as our own script fitted them to its levels and r²SCAN's", "program": "The DFT code and BoltzTraP2 26.3.1", "known_error": "In our only tests with gaps over 1 eV in r²SCAN, on three oxides and TiCoSb, whose gaps reach 2.2 eV, it fell short of all 14 measured coefficients, typically by a third."}, "notes": ["BoltzTraP2 interpolated the bands from 259 k-points that symmetry leaves distinct, and misses further points near the edges by about 1 meV.", "Each mass is that of one parabolic band with as many electrons and the same conductivity or Seebeck coefficient.", "The values without an axis are for grains of all orientations side by side.", "While one sign of carrier conducts, the coefficient depends on how the relaxation time changes with energy, and not on its length. The second set of values has scattering in proportion to the density of states, which in doped crystals missed measurements by more, nearly always falling short, and sometimes had the wrong sign.", "The highest power factor is sought among the dopings of 10¹⁷ to 10²¹ per cm³ that give the coefficient the carriers' own sign, and leave the Fermi level within 0.5 eV of the gap.", "Doping only moves the Fermi level in the static crystal's bands, which is crude at 10²¹ per cm³. Phonon drag and polarons are left out, and whether the crystal can be so doped or so heated isn't calculated.", "The remaining notes are on the crystal's structure and ground state.", "The gap in r²SCAN is typically 20 to 30% too narrow, by our tests."], "caution": "The crystal's structure or ground state is in some doubt; see the notes after the results.", "structure": {"cell": {"a": 3.976, "c": 19.862}, "sites": [["Na", "3a", 0, 0, 0], ["Y", "3b", 0, 0, 0.5], ["S", "6c", 0, 0, 0.2428]], "relaxed_in": "r²SCAN", "starting_structure": "a measured one from the Crystallography Open Database"}, "values": {"net_doping_per_cm3": [1e+18, 1e+19, 1e+20, 1e+21], "seebeck_coefficient_microvolt_per_K": {"300 K": [-534, -337, -155, -42], "600 K": [-625, -427, -235, -83], "900 K": [-680, -482, -287, -118]}, "seebeck_coefficient_with_scattering_by_density_of_states_microvolt_per_K": {"300 K": [-482, -288, -116, -22], "600 K": [-574, -376, -188, -47], "900 K": [-626, -428, -234, -72]}, "seebeck_coefficient_by_axis_microvolt_per_K": {"a": {"300 K": [-534, -338, -156, -44], "600 K": [-627, -429, -237, -86], "900 K": [-683, -485, -291, -124]}, "c": {"300 K": [-531, -335, -152, -38], "600 K": [-619, -421, -229, -72], "900 K": [-668, -470, -274, -98]}}, "conductivity_over_relaxation_time_1e18_per_ohm_m_s": {"300 K": [0.052, 0.51, 5.1, 46], "600 K": [0.05, 0.49, 4.9, 45], "900 K": [0.048, 0.47, 4.7, 44]}, "conductivity_over_relaxation_time_by_axis_1e18_per_ohm_m_s": {"a": {"300 K": [0.057, 0.57, 5.6, 52], "600 K": [0.055, 0.55, 5.5, 52], "900 K": [0.054, 0.54, 5.3, 51]}, "c": {"300 K": [0.041, 0.4, 3.9, 33], "600 K": [0.038, 0.38, 3.7, 31], "900 K": [0.035, 0.35, 3.4, 29]}}, "fermi_level_above_the_conduction_band_bottom_eV": {"300 K": [-0.1, -0.03, 0.04, 0.25], "600 K": [-0.25, -0.13, 0.01, 0.24], "900 K": [-0.42, -0.24, -0.05, 0.22]}, "conductivity_mass_in_electron_masses": {"300 K": [0.55, 0.55, 0.56, 0.62], "600 K": [0.57, 0.57, 0.58, 0.63], "900 K": [0.59, 0.59, 0.6, 0.65]}, "seebeck_mass_in_electron_masses": {"300 K": [1.4, 1.4, 1.4, 1.4], "600 K": [1.4, 1.4, 1.4, 1.4], "900 K": [1.4, 1.4, 1.4, 1.5]}, "highest_power_factor_over_relaxation_time_1e10_W_per_m_K2_s": {"300 K": 12, "600 K": 34, "900 K": 61}, "doping_at_that_power_factor_per_cm3": {"300 K": 1e+20, "600 K": 4e+20, "900 K": 8e+20}, "seebeck_coefficient_at_that_power_factor_microvolt_per_K": {"300 K": -129, "600 K": -136, "900 K": -132}, "gap_of_these_bands_eV": 3.23}, "ground_state": {"method": "r²SCAN", "program": "dft", "energy_above_hull_meV_per_atom": 0, "magnetic_order": "none"}, "notes_on_the_results": {"notes": ["The bands are r²SCAN's, corrected by a fit to HSE06's own levels at 58 k-points. Near the edges the fit misses a point that is left out of it by about 1 meV, on average.", "The bands have a gap of 3.23 eV, against a gap of 2.67 eV in r²SCAN with spin–orbit coupling.", "Within 0.3 eV of their bottom, the conduction bands have minima at the zone-boundary point k = (0, 0.5, 1) (3 valleys). Here k is in the reciprocal axes of the conventional cell. Valleys with a barrier of under 15 meV between them count as one.", "The remaining notes are on the crystal's structure and ground state.", "Learned potentials relaxed some other structures of this formula and put them higher, and DFT didn't calculate them, so one may still be lower."]}, "run_times": {"this_property": ["r²SCAN+SOC single point with band energies, 4 runs (4 atoms, 108 k-points): from 8 s (bands at 10 k-points) to 23 s (bands at 84 k-points) on 4 vCPUs (Intel Xeon), summing to 57 s.", "r²SCAN+SOC single point with band energies (4 atoms, 108 k-points, bands at 156 k-points): 11 s on 16 vCPUs (Intel Xeon).", "Gaussian-process model of a hybrid's correction to the bands, 3 runs: 1 to 2 s each on 4 vCPUs (AMD EPYC), summing to 4 s.", "HSE06+SOC single point with band energies, 2 runs (4 atoms, 64 k-points, light settings): 30 s (bands at 20 k-points) and 49 s (bands at 28 k-points) on 16 vCPUs (Intel Xeon).", "BoltzTraP2, band interpolation and Boltzmann transport (4 atoms, 4 bands, 259 irreducible k-points): 6 s on 4 vCPUs (AMD EPYC).", "BoltzTraP2, band interpolation and search for valleys (4 atoms, 4 bands, 259 irreducible k-points): 6 s on 4 vCPUs (AMD EPYC).", "Together these used 29 vCPU-minutes."]}}